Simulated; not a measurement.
{"formula": "Ca2PdZn4Si3", "space_group": "P-4m2", "property": "electric field gradients and quadrupole couplings", "method": {"name": "r²SCAN", "program": "dft", "known_error": "In our tests on 74 crystals, 83 quadrupole couplings of various elements lay typically 10% from the measured ones, and within 25% four times in five, though small ones can be far off."}, "notes": ["The gradients are for atoms at rest. Vzz is the tensor's principal value of largest size. A coupling is the size of eQVzz/h, for the isotope's tabulated quadrupole moment Q (Stone, IAEA, INDC(NDS)-0833, 2021). A site's number counts its element's sites in the structure's order."], "caution": "Some of these results are doubtful; see the notes after them.", "structure": {"cell": {"a": 4.08, "c": 10.662}, "sites": [["Ca", "2g", 0, 0.5, 0.2492], ["Pd", "1a", 0, 0, 0], ["Zn", "1c", 0.5, 0.5, 0.5], ["Zn", "1d", 0, 0, 0.5], ["Zn", "2g", 0, 0.5, 0.8615], ["Si", "1b", 0.5, 0.5, 0], ["Si", "2g", 0, 0.5, 0.6371]], "relaxed_in": "r²SCAN", "starting_structure": "a calculated one from the Alexandria database"}, "values": {"sites": {"Ca": {"Vzz_1e21_V_per_m2": -1.13, "asymmetry": 0.74, "isotope": "43Ca", "quadrupole_coupling_size_MHz": 1.12, "highest_NQR_line_MHz": 0.225}, "Pd": {"Vzz_1e21_V_per_m2": null}, "Zn1": {"Vzz_1e21_V_per_m2": -2.16, "asymmetry": 0.0, "Vzz_axis": "along c", "isotope": "67Zn", "quadrupole_coupling_size_MHz": 6.38, "highest_NQR_line_MHz": 1.91}, "Zn2": {"Vzz_1e21_V_per_m2": -2.17, "asymmetry": 0.0, "Vzz_axis": "along c", "isotope": "67Zn", "quadrupole_coupling_size_MHz": 6.41, "highest_NQR_line_MHz": 1.92}, "Zn3": {"Vzz_1e21_V_per_m2": -2.61, "asymmetry": 0.69, "Vzz_axis": "along c (towards a neighbouring Si)", "isotope": "67Zn", "quadrupole_coupling_size_MHz": 7.71, "highest_NQR_line_MHz": 2.15}, "Si1": {"Vzz_1e21_V_per_m2": -2.78, "asymmetry": 0.0}, "Si2": {"Vzz_1e21_V_per_m2": -0.23, "asymmetry": 0.67}}}, "ground_state": {"method": "r²SCAN", "program": "dft", "energy_above_hull_meV_per_atom": 81, "magnetic_order": "none"}, "notes_on_the_results": {"notes": ["In 10²¹ V/m², Vzz comes out as −0.13 (asymmetry 0.00) at Pd. That isn't given as a value, since it changes much with the k-points.", "At Ca, Si1 and Si2, a coarser mesh of k-points may change the gradient by up to a quarter, or by 0.04 × 10²¹ V/m² where it is small."]}, "run_times": {"this_property": ["r²SCAN single point with electric field gradients (10 atoms, 2,250 k-points): 34 s on 16 vCPUs (Intel Xeon).", "r²SCAN single point with electric field gradients (10 atoms, 1,024 k-points): 89 s on 4 vCPUs (Intel Xeon).", "Together these used 15 vCPU-minutes."]}}